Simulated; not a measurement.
{"formula": "MnRh2Al3", "space_group": "P4/mmm", "property": "orbital make-up of the electronic states", "method": {"name": "r²SCAN, with Löwdin's projections of the states", "program": "our DFT code", "known_error": "In our tests on 61 crystals, our DFT code and VASP agreed within 0.05 eV on a centre and 1 point on a share nine times in ten, but another choice of orbitals often changes a share by 10 to 60% of itself, and typically moves a centre by 0.1 eV, or by 0.3 for an early metal's d and 0.7 for a metal's p."}, "notes": ["Our DFT code projects the states on free atoms' orbitals, made orthogonal by Löwdin's method, and our own script averages over energy, so counts and shares are approximate.", "A shell's centre is the mean energy of the middle 80% of its filled states, over all its element's atoms, and its marks are the means around their 10% and 90% points. Its count includes its share of the bonds, so a formally empty shell has one too.", "Energies are from the Fermi level, and states are counted down to −12 eV, or −17 for Al 3p. A shell may have gaps between its marks, so its centre is a mean and needn't be a level. Weight in a distant band can pull a mark far out, and the centre too.", "Densities of states are of both spins, and are converged to about 5%, except beside narrow peaks and in dips. Those at the Fermi level are averaged over about 0.1 eV, so beside a steep edge they take in its tail.", "The rest of the states lies in shells that aren't named, such as most elements' outer s, or in no orbital, as between the atoms. Most metals' empty p shells aren't projected on, so their neighbours' counts and shares take in part of that weight.", "The remaining notes are on the crystal's structure and ground state.", "r²SCAN can give a metal moments that are too large, or that the real one lacks, and can choose the wrong order."], "caution": "The crystal's structure or ground state is in some doubt; see the notes after the results.", "values": {"filled_shells": {"Mn 3d": {"electrons_per_atom": 5.9, "centre_eV": -2.32, "lower_mark_eV": -4.2, "upper_mark_eV": -0.7}, "Rh 4d": {"electrons_per_atom": 8.5, "centre_eV": -3.32, "lower_mark_eV": -5.7, "upper_mark_eV": -1.6}, "Al 3p": {"electrons_per_atom": 2.2, "centre_eV": -4.3, "lower_mark_eV": -7.8, "upper_mark_eV": -1.2}}, "states_at_the_fermi_level_per_eV_per_atom": 0.24, "mean_states_per_eV_per_atom_in_ranges_from_the_fermi_level": {"−1.5 to 0 eV": 0.42, "−0.3 to 0 eV": 0.32, "0 to 0.3 eV": 0.25, "0 to 1.5 eV": 0.42}, "shares_at_the_fermi_level_percent": {"Mn 3d": 37, "Al 3p": 27, "Rh 4d": 25, "the rest": 11}, "states_at_the_fermi_level_per_eV_per_atom_of_its_element": {"Mn 3d": 0.53, "Rh 4d": 0.18, "Al 3p": 0.13}}, "structure": {"cell": {"a": 2.925, "c": 9.366}, "sites": [["Mn", "1a", 0, 0, 0], ["Rh", "2g", 0, 0, 0.3373], ["Al", "1d", 0.5, 0.5, 0.5], ["Al", "2h", 0.5, 0.5, 0.1737]], "relaxed_in": "r²SCAN", "starting_structure": "a calculated one from the Alexandria database"}, "ground_state": {"method": "r²SCAN", "program": "our DFT code", "energy_above_hull_meV_per_atom": 24, "magnetic_order": "ferromagnetic", "kind_of_order_is_decided_in_this_method": false}, "notes_on_the_results": {"notes": ["Within 1.5 eV of the Fermi level the density of states, per eV and atom and averaged over about 0.1 eV, is highest (0.56) at +1.15 eV. Within 1.5 eV of the Fermi level it is lowest (0.24) at +0.15 eV.", "The remaining notes are on the crystal's structure and ground state.", "The magnetic order is undecided, since the lowest states are too close to rank with confidence."]}, "run_times": {"this_property": ["Our DFT code, r²SCAN single point with density of states (6 atoms, 576 k-points, 3,388-point k-mesh for the density of states, spin-polarised): 20 s on 16 vCPUs (AMD EPYC)."]}}